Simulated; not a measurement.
{"fragment": "Ru(cyclo[CH2CHCHCHCHCH])", "formula": "RuC6H7", "covered_by": "O*, 16 in the cell, or 11.8 a nm²", "face": "Ru(10-15)", "about": "Part of a network of reactions for the thermal atomic layer deposition of Ru on itself. The slab was cut from the crystal at rev-vdW-DF2's lattice (a = 2.711, c = 4.276 Å), and is 7.2 Å thick, with its lowest 50% of atoms held. It has narrow (0001) terraces, between steps of both close-packed sorts. In rev-vdW-DF2's tests of this slab with Cl, CO and an adatom, a finer k-mesh than the energies' moved an energy of adsorption by up to 0.01 eV (0.6%), a wider cell (where the site was the same) by 0.01 eV (0.6%), and more held layers by 0.13 eV (7.0%), where the percentages are of those energies' mean size.", "method": "Plane-wave PAW DFT in our DFT code. rev-vdW-DF2 made the structures and vibrations, from starts that learned potentials proposed, and r²SCAN+rVV10, optB88-vdW and RPBE are single points on those structures. optB88-vdW is close kin to rev-vdW-DF2, so their agreement shows little. RPBE has no dispersion, so it binds large fragments too weakly, to the slab and to each other. A star marks what is adsorbed. Energies are electronic, with no zero-point energy unless they say so. PET-MAD ran with D3 dispersion. The slab is Ru80, with its lowest 40 atoms held, in a cell of 1.35 nm² by 25 Å, with a dipole correction. Its k-mesh is 2×2 shifted for structures and 3×3 for energies, which are extrapolated from a Gaussian smearing of 0.2 eV. Each energy had a search for lower electronic states. rev-vdW-DF2's also tested for a magnet, and the other methods have spin only where it found one. In a bond or a structure the slab's atoms are marked (s) and the layer's (l), and z is from the slab's highest atom under the layer alone. Atoms count as bonded within 1.22 times the sum of their covalent radii plus 0.1 Å, and hollows of different stacking aren't told apart. Wavenumbers are with the slab held still, so by the reduced mass the stretch of a bond to one of its atoms is too low, by up to about half where that atom is much the lighter. The layer is held still too, so the stretch of a heavy atom's bond to one of its light atoms can be several times too low. The layer's copies are spectators, and whatever the equation names is added to them. Every structure has that same count, which stay whole on the slab but are arranged anew, and its energy is taken against the layer alone, as its own search arranged it, which needn't be the lowest way. What is added can squeeze the spectators into the rest of a small cell, which can cost more than on a wide face at this coverage. Only a metal atom that is added, bare or in a complex, may bond to spectators, and not if one of its ligands is their like. Any other bond to one counts as another species, and so as another step. Whether such a layer would form, or last at a process's temperature, isn't tested here.", "the_layer_alone_in_rev-vdW-DF2": {"copies_by_their_bonds": {"O to 3 Ru": 12, "O to 2 Ru": 4}}, "known_errors": ["Against 9 binding energies of H, O and small molecules on Ru, Rh and Ir, derived from measurements, the mean absolute error was 0.33 eV (29% of the mean size) in rev-vdW-DF2, 0.49 (43%) in r²SCAN+rVV10, 0.33 (29%) in optB88-vdW and 0.29 (25%) in RPBE. In rev-vdW-DF2, all of them were too strong. RPBE's error is mostly that of NH₃ and two alkanes, which it binds too weakly or not at all. In rev-vdW-DF2, 7 differences between them of over 0.2 eV (0.61 on average) were 25% off, and 100% had the right sign. So rev-vdW-DF2 missed our pass mark (0.2 eV and 25%, with differences under 50% off and 85% right in sign). Trends between faces are barely tested. No measured case had a halogen, a precursor or a large ligand, or was on Mo or a compound.", "In all 26 whole reactions that were checked against tabulated enthalpies (of metal halides, carbonyls and RuO₄), all four methods put the way from the gaseous precursor to the film too far uphill, by a mean 1.6 to 1.9 eV a molecule (47% to 57% of the mean size). Their spread doesn't show this error, and how it's shared among the steps is unknown.", "That check is of clean faces. Among spectators only two values were checked, water's binding among O on Ru and CO's barrier to burning among O on Rh (with 0.44 of a layer, against the measured 0.5), and the mean absolute error was 0.18 eV (20% of the mean size) in rev-vdW-DF2, 0.33 (37%) in r²SCAN+rVV10, 0.18 (21%) in optB88-vdW and 0.27 (30%) in RPBE. These are too few for a pass.", "A lower arrangement may exist. A fragment that is no step's reactant has seldom had such a start.", "Of 161 random states and tops on covered faces, a search twice as long from another seed found one lower by over 0.1 eV for 29 (18%), by 1.12 eV at most, and only a higher one for 25. It found one for 1 of the 2 that had none.", "In 14 random cases with no spin in the narrower cells, VASP's r²SCAN+rVV10 gave the saddles' heights over their two ends within 0.008 eV of this program's on average (1.0% of their mean size), and 0.04 eV at worst."], "search": "The learned potential PET-MAD relaxed 64 starts, and then 32 changes to the lowest. Another learned potential relaxed the lowest again. DFT relaxed 5 of the proposed structures.", "reaction": "Ru(solid) + 6 CH4(g) → Ru(cyclo[CH2CHCHCHCHCH])* + 8.5 H2(g)", "its_energy_eV": {"covered": {"rev-vdW-DF2": 5.67, "r²SCAN+rVV10": 6.24, "optB88-vdW": 5.58, "RPBE": 8.12, "range": "2.54 eV, 40% of their mean size (0.66 eV without RPBE)", "signs": "agree"}, "clean": {"rev-vdW-DF2": 4.12, "r²SCAN+rVV10": 4.62, "optB88-vdW": 4.15, "RPBE": 6.17}}, "rise_from_the_clean_face_eV": {"rev-vdW-DF2": 1.55, "r²SCAN+rVV10": 1.63, "optB88-vdW": 1.43, "RPBE": 1.95, "range": "0.52 eV, 32% of their mean size (0.20 eV without RPBE)", "signs": "agree"}, "in_rev-vdW-DF2": {"bonded": "Ru to 5 Ru", "bonded_on_the_clean_face": "Ru to 5 Ru; C to 1 Ru (×4)", "bonds_to_the_slab_Å": {"Ru1–Ru(s)": [2.62, 2.66, 2.67, 2.72, 2.77]}, "own_bonds_Å": {"Ru1–C2": 2.25, "Ru1–C4": 2.25, "C2–C4": 1.42, "Ru1–C6": 2.29, "C4–C6": 1.41, "C6–C8": 1.51, "Ru1–C11": 2.34, "C8–C11": 1.51, "Ru1–C13": 2.23, "C2–C13": 1.43, "C11–C13": 1.41}, "bader_charge_e": 0.56, "bader_charges_e": {"Ru1": 0.35, "C2": -0.1, "C4": -0.08, "C6": -0.08, "C8": 0.07, "C11": -0.1, "C13": -0.07}, "work_function_eV": {"the_layer_alone": 6.55, "with_it": 5.36}, "wavenumbers_cm-1": "58 81 115 127 144 166 246 279 318 345 432 526 551 568 778 848 856 886 925 937 955 984 997 1020 1080 1124 1136 1156 1290 1309 1387 1424 1429 1441 1487 2856 3004 3066 3087 3097 3100 3112", "to_the_nearest_spectators_Å": ["H5–O(l) 2.22", "H3–O(l) 2.25", "H12–O(l) 2.64"], "structure_Å": "Ru1 0.00 0.00 0.73; C2 -1.41 0.24 2.47; H3 -2.46 0.51 2.36; C4 -1.00 -1.12 2.42; H5 -1.74 -1.89 2.20; C6 0.38 -1.41 2.49; H7 0.69 -2.44 2.30; C8 1.30 -0.47 3.23; H9 2.35 -0.71 3.01; H10 1.17 -0.52 4.33; C11 0.95 0.89 2.68; H12 1.70 1.68 2.71; C13 -0.40 1.25 2.53; H14 -0.69 2.29 2.37; Ru(s) 0.66 0.11 -1.80; Ru(s) -1.71 1.26 -1.05; Ru(s) -1.36 -1.41 -1.15; Ru(s) 2.09 1.49 0.01; Ru(s) 2.36 -0.98 -0.01; O(l) -3.70 -1.81 1.17; O(l) -4.22 0.89 1.01; O(l) 3.06 3.07 0.93"}, "notes": ["Ru(cyclo[CH2CHCHCHCHCH])* is bound differently on the clean face (Ru to 5 Ru; C to 1 Ru (×4)), so the two faces' values are of unlike states."], "doubts": ["Some of these results are doubtful; see the notes after them."], "notes_on_the_results": {"doubts": ["Ru(cyclo[CH2CHCHCHCHCH])* on the clean face has a ring that lies on the slab, and holds its Ru by only one carbon, so it's well on the way to splitting."]}, "run_times": ["a search for a fragment's layers with the learned potential PET-MAD (112 atoms): 3,385 s on 16 vCPUs (AMD EPYC).", "anneals by molecular dynamics, and relaxations with a learned potential, and not DFT (96 atoms): 122 s on one shared H100.", "relaxations with a learned potential, and not DFT, 2 runs (96 to 110 atoms): 2 s each on one shared H100.", "rev-vdW-DF2 relaxation of a slab in our DFT code, 10 runs (96 to 110 atoms): 98 to 1,661 s each on 16 vCPUs (AMD EPYC, Intel Xeon).", "rev-vdW-DF2 single point on a slab in our DFT code, with a search for lower electronic states, 4 runs (96 to 110 atoms): 48 to 783 s each on 16 vCPUs (AMD EPYC, Intel Xeon).", "a search for a fragment's poses with the learned potential PET-MAD (94 atoms): 764 s on 16 vCPUs (Intel Xeon).", "a search for a fragment's poses among spectators with the learned potential PET-MAD (110 atoms): 567 s on 16 vCPUs (Intel Xeon).", "r²SCAN+rVV10 single point on a slab in our DFT code, with a search for lower electronic states, 2 runs (96 to 110 atoms): 405 to 1,512 s each on 16 vCPUs (Intel Xeon).", "optB88-vdW single point on a slab in our DFT code, with a search for lower electronic states, 2 runs (96 to 110 atoms): 70 to 94 s each on 16 vCPUs (AMD EPYC).", "RPBE single point on a slab in our DFT code, with a search for lower electronic states, 2 runs (96 to 110 atoms): 65 to 100 s each on 16 vCPUs (AMD EPYC).", "rev-vdW-DF2 force constants of an adsorbate by finite differences in our DFT code, 3 runs (110 atoms): 714 to 2,181 s each on 16 vCPUs (AMD EPYC, Intel Xeon)."]}